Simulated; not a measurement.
{"material": "amorphous SiO₂/largely crystalline HfO₂ with an oxide layer of 75% La and 25% Sm", "family": "dipole layers between amorphous silica and largely crystalline hafnia", "design": {"dopant": "La", "codopant": "Sm", "share": 25}, "added_cations_1e14_per_cm2": {"La": 5.44, "Sm": 1.81}, "method": "Learned potentials made this structure. NEP89 quenched the two films, and PET-MAD relaxed them, and then, with every mass set to 25 u, melted the middle of the stack at 5000 K, held it at 3200 K for 4.5 ps, cooled it to 1400 K in 9 ps and then to 100 K, and relaxed it. r²SCAN in our DFT code at 500 eV (PAW, Γ point, dipole correction) then relaxed it for up to 12 steps, towards 0.12 eV/Å. Atoms tagged 0 stayed where the potentials put them, and those tagged 2 moved as one body. The undoped stacks' and crystalline oxides' values were calculated beforehand in our DFT code, with the same PAW files. A threshold shift is the vacuum step of a blank, which is the same stack with a layer of HfO₂, less this stack's. The learned potential is poor for open 4f shells, so it melted Y in place of Sm, and only the DFT relaxation tells the two apart. There Sm is trivalent, with its 4f electrons held in the core, so their levels are left out of the gap.", "check_against_measurements": "This method missed its check: for six elements, differences between mean shifts were 0.32 V off, where 0.25 was allowed and predicting no change gives 0.44. That supports a large change's direction, and not its size. The other quantities are unchecked. No measured shift was compared for Sm.", "limits": "There is no silicon channel, gate metal or fixed charge, and the layer was put at the interface by hand. The potentials have no explicit long-range electrostatics. PET-MAD's energies favour large dipoles more than r²SCAN's do, so it probably exaggerates differences between layers. The slab's free faces can set its gap. The melt's height is fixed by an assumed volume for each oxide, which the added thickness mostly repeats.", "note": "This is one small glass. Its step scatters from glass to glass by 0.6 to 1.2 V, depending on the layer, so only the mean of many is a prediction. A state's shares are as our DFT code divides it among the atoms, and another division would give other shares.", "caution": "Some of these results are doubtful; see the notes after them.", "zero_of_the_shifts": "The blank only adds HfO₂ to HfO₂, which should shift nothing, yet its vacuum step lies 0.26 ± 0.05 V from that of the stack with no layer, for an unknown cause. So the zero of these shifts is unsure by about that much, and those from the blank were mostly more negative than the measured ones.", "threshold_shift_of_all_cells_V": {"mean": -0.629, "standard_error": 0.072, "cells": 127, "mean_from_the_stack_with_no_layer": -0.373}, "r2SCAN": {"vacuum_step_hafnia_less_silica_eV": -1.21, "slab_gap_eV": 4.25, "highest_filled_state_shares": {"O": 0.95, "Si": 0.03, "Hf": 0.0, "La": 0.02, "Sm": 0.0}, "lowest_empty_state_shares": {"O": 0.39, "Si": 0.0, "Hf": 0.61, "La": 0.0, "Sm": 0.0}, "threshold_shift_V": -0.08, "largest_force_left_eV_per_angstrom": 0.09, "dopants": {"La": {"effective_coordination_number": 4.91, "oxygen_bond_angstrom": 2.389, "share_of_its_oxygens_on_Si": 0.73, "share_of_its_oxygens_on_Hf": 0.4}, "Sm": {"effective_coordination_number": 5.15, "oxygen_bond_angstrom": 2.292, "share_of_its_oxygens_on_Si": 0.27, "share_of_its_oxygens_on_Hf": 0.82}}, "Si_O_Si_bridges": 37, "oxygens_on_one_Si": 21, "O_O_bonds": 0}, "structure_from_the_learned_potentials": {"cell_angstrom": [10.5, 10.5, 29.0], "elements": "O O O Si O Si Si Si Si O O O Si O O Si O O Si O Si O O Si O Si O Si O Si O O O O O Si O O Si O Si O O O O O O Si O O O O O O O Si O Si Si Si Si O Si O O O O O Si O O O O Hf O Hf Hf O O O O O O O O O Hf Hf O O O Hf O Hf O O O O Hf O Hf O O O Hf O Hf Hf O O O O Hf Hf Hf O Hf Hf O Hf O O O Hf Hf Hf O O O Hf O Hf O O O O O O O O Hf O O O La O Sm O O O La La O Sm O La O O La O La O O O", "tags": "10100111100101111100001100001000111111010101001000010001111010110101010022122122122221112121112222212211211121221221111211112212122111212111122211111111111111111111", "positions_angstrom": [[3.794, 2.961, 11.212], [8.64, 5.703, 7.31], [2.266, 9.788, 8.855], [5.654, 4.928, 6.5], [6.681, 10.021, 8.61], [6.072, 1.084, 8.914], [3.734, 2.471, 15.329], [3.728, 4.528, 10.998], [1.276, 4.613, 8.932], [6.353, 4.644, 7.947], [8.553, 8.902, 7.192], [3.915, 4.003, 15.886], [1.719, 0.686, 8.291], [8.59, 1.983, 12.164], [7.016, 6.368, 11.467], [7.997, 8.536, 13.778], [4.576, 8.416, 9.003], [9.093, 10.223, 9.39], [2.967, 1.622, 5.722], [2.766, 3.223, 5.411], [8.082, 9.222, 8.689], [2.188, 3.916, 7.78], [7.72, 7.953, 9.627], [5.306, 9.414, 9.975], [8.873, 7.211, 5.163], [7.969, 4.474, 8.157], [9.904, 9.843, 5.151], [2.728, 4.519, 6.365], [2.849, 2.191, 14.041], [0.227, 0.651, 5.692], [0.451, 7.987, 6.533], [4.494, 1.259, 5.229], [7.013, 1.878, 9.962], [5.276, 9.064, 11.488], [7.914, 4.562, 9.768], [2.927, 8.352, 9.088], [1.378, 1.5, 9.611], [2.451, 7.442, 13.906], [8.563, 2.838, 5.769], [5.995, 1.208, 12.423], [8.208, 5.837, 5.739], [4.812, 0.487, 9.754], [2.876, 1.287, 7.316], [9.61, 9.665, 17.266], [8.455, 3.114, 7.383], [5.592, 3.574, 5.635], [9.71, 6.908, 11.192], [9.53, 8.482, 5.979], [0.432, 0.506, 7.308], [6.58, 5.996, 5.692], [1.726, 0.815, 5.03], [3.54, 5.506, 12.271], [4.114, 5.325, 6.626], [0.811, 6.047, 8.319], [7.326, 1.817, 5.354], [8.234, 7.478, 11.142], [1.048, 9.082, 15.451], [10.002, 8.887, 15.912], [2.555, 8.618, 15.027], [1.43, 6.865, 7.067], [7.026, 2.162, 11.722], [1.761, 5.754, 5.916], [6.638, 4.945, 10.766], [10.45, 3.88, 9.366], [8.563, 4.352, 5.084], [5.104, 5.068, 10.235], [5.712, 1.647, 7.468], [2.293, 4.9, 10.198], [5.797, 2.002, 5.897], [8.016, 8.766, 12.149], [2.737, 7.598, 7.697], [9.898, 2.016, 5.388], [8.236, 3.066, 22.157], [9.71, 10.065, 23.541], [9.734, 8.449, 19.884], [9.712, 3.065, 23.541], [1.872, 8.315, 22.438], [3.925, 6.35, 18.742], [0.506, 4.813, 23.909], [2.986, 6.565, 22.154], [4.374, 10.067, 18.094], [5.706, 6.567, 21.96], [8.564, 1.316, 23.97], [3.313, 4.815, 23.968], [8.234, 6.568, 22.157], [7.006, 10.225, 18.116], [2.97, 1.315, 18.535], [8.888, 5.629, 15.142], [0.505, 8.316, 23.912], [1.824, 10.061, 18.38], [5.705, 10.065, 21.96], [5.498, 6.788, 19.872], [1.415, 2.723, 18.133], [7.751, 4.844, 18.557], [0.459, 3.064, 21.953], [5.754, 1.315, 23.917], [2.988, 3.065, 22.153], [8.565, 8.317, 23.97], [4.459, 3.064, 23.544], [1.644, 1.319, 20.331], [7.123, 1.316, 22.445], [3.312, 1.316, 23.967], [9.23, 6.095, 18.941], [9.134, 9.412, 14.585], [7.124, 4.816, 22.444], [1.233, 4.786, 20.137], [3.012, 8.314, 18.455], [5.675, 10.09, 19.753], [0.456, 10.064, 21.954], [6.625, 2.967, 18.157], [0.457, 6.566, 21.955], [8.566, 4.818, 23.969], [0.419, 6.706, 19.812], [7.121, 8.316, 22.447], [1.875, 4.813, 22.438], [4.388, 8.48, 20.001], [6.094, 4.113, 15.451], [0.439, 10.023, 19.819], [9.09, 3.371, 18.912], [4.456, 10.065, 23.544], [3.882, 3.299, 18.839], [6.922, 1.329, 20.258], [7.733, 3.951, 14.312], [8.158, 1.476, 18.165], [1.874, 1.316, 22.437], [9.71, 6.566, 23.541], [6.901, 8.378, 20.283], [5.754, 4.814, 23.914], [5.635, 5.73, 14.603], [4.457, 6.564, 23.544], [5.709, 3.064, 21.959], [5.504, 2.864, 19.868], [1.444, 6.944, 18.131], [8.52, 1.785, 16.285], [3.312, 8.315, 23.966], [7.615, 4.957, 16.583], [0.505, 1.316, 23.909], [6.506, 4.794, 20.232], [6.632, 3.73, 11.819], [9.697, 1.036, 19.449], [0.342, 2.897, 19.767], [2.984, 10.065, 22.154], [8.234, 10.066, 22.157], [5.753, 8.315, 23.919], [2.556, 4.828, 17.652], [3.408, 1.435, 16.548], [8.274, 8.206, 18.343], [2.449, 7.807, 10.507], [6.545, 8.803, 14.443], [1.749, 8.297, 20.324], [3.752, 1.018, 12.272], [1.332, 6.549, 11.964], [4.371, 1.163, 20.052], [9.238, 2.498, 14.415], [10.31, 4.378, 14.757], [9.694, 1.833, 9.948], [3.386, 8.222, 16.392], [5.364, 2.149, 15.068], [5.266, 10.264, 15.929], [6.678, 6.65, 18.302], [4.858, 7.262, 13.196], [9.508, 7.333, 16.226], [8.426, 6.959, 13.801], [3.57, 9.712, 14.31]]}, "structure_after_r2SCAN": {"cell_angstrom": [10.5, 10.5, 29.0], "elements": "O O O Si O Si Si Si Si O O O Si O O Si O O Si O Si O O Si O Si O Si O Si O O O O O Si O O Si O Si O O O O O O Si O O O O O O O Si O Si Si Si Si O Si O O O O O Si O O O O Hf O Hf Hf O O O O O O O O O Hf Hf O O O Hf O Hf O O O O Hf O Hf O O O Hf O Hf Hf O O O O Hf Hf Hf O Hf Hf O Hf O O O Hf Hf Hf O O O Hf O Hf O O O O O O O O Hf O O O La O Sm O O O La La O Sm O La O O La O La O O O", "tags": "10100111100101111100001100001000111111010101001000010001111010110101010022122122122221112121112222212211211121221221111211112212122111212111122211111111111111111111", "positions_angstrom": [[3.838, 2.968, 11.077], [8.64, 5.703, 7.31], [2.263, 9.786, 8.852], [5.654, 4.928, 6.5], [6.681, 10.021, 8.61], [6.067, 1.101, 8.907], [3.749, 2.575, 15.148], [3.72, 4.541, 10.962], [1.264, 4.61, 8.917], [6.353, 4.644, 7.947], [8.553, 8.902, 7.192], [3.96, 4.1, 15.706], [1.719, 0.686, 8.291], [8.611, 2.029, 12.084], [7.031, 6.381, 11.468], [8.014, 8.607, 13.66], [4.599, 8.438, 8.921], [9.102, 10.186, 9.407], [2.967, 1.622, 5.722], [2.766, 3.223, 5.411], [8.082, 9.222, 8.689], [2.188, 3.916, 7.78], [7.658, 7.942, 9.58], [5.369, 9.406, 9.889], [8.873, 7.211, 5.163], [7.969, 4.474, 8.157], [9.904, 9.843, 5.151], [2.728, 4.519, 6.365], [2.816, 2.291, 13.888], [0.227, 0.651, 5.692], [0.451, 7.987, 6.533], [4.494, 1.259, 5.229], [7.024, 1.908, 9.919], [5.329, 9.047, 11.401], [7.909, 4.588, 9.765], [2.96, 8.362, 9.075], [1.383, 1.506, 9.609], [2.414, 7.505, 13.785], [8.563, 2.838, 5.769], [6.028, 1.185, 12.336], [8.208, 5.837, 5.739], [4.818, 0.478, 9.73], [2.876, 1.287, 7.316], [9.623, 9.843, 17.087], [8.455, 3.114, 7.383], [5.592, 3.574, 5.635], [9.703, 6.947, 11.066], [9.53, 8.482, 5.979], [0.432, 0.506, 7.308], [6.58, 5.996, 5.692], [1.726, 0.815, 5.03], [3.495, 5.458, 12.269], [4.114, 5.325, 6.626], [0.811, 6.047, 8.319], [7.326, 1.817, 5.354], [8.221, 7.499, 11.088], [1.043, 9.226, 15.264], [10.002, 9.033, 15.749], [2.536, 8.711, 14.861], [1.43, 6.865, 7.067], [7.04, 2.176, 11.668], [1.761, 5.754, 5.916], [6.633, 4.969, 10.757], [10.428, 3.879, 9.321], [8.563, 4.352, 5.084], [5.097, 5.147, 10.242], [5.712, 1.647, 7.468], [2.273, 4.9, 10.182], [5.797, 2.002, 5.897], [8.009, 8.828, 12.038], [2.737, 7.598, 7.697], [9.898, 2.016, 5.388], [8.155, 3.153, 21.96], [9.628, 10.152, 23.345], [9.686, 8.529, 19.695], [9.63, 3.152, 23.345], [1.791, 8.402, 22.242], [3.838, 6.446, 18.563], [0.424, 4.9, 23.713], [2.904, 6.652, 21.957], [4.31, 10.144, 17.913], [5.625, 6.654, 21.764], [8.483, 1.403, 23.774], [3.232, 4.902, 23.772], [8.152, 6.655, 21.961], [6.926, 10.351, 17.906], [2.913, 1.405, 18.34], [8.942, 5.718, 15.003], [0.423, 8.402, 23.716], [1.767, 10.151, 18.189], [5.624, 10.152, 21.764], [5.42, 6.866, 19.682], [1.345, 2.816, 17.927], [7.68, 4.926, 18.375], [0.378, 3.151, 21.757], [5.672, 1.401, 23.72], [2.906, 3.152, 21.957], [8.484, 8.404, 23.774], [4.378, 3.151, 23.347], [1.585, 1.41, 20.133], [7.041, 1.403, 22.249], [3.231, 1.403, 23.77], [9.168, 6.158, 18.766], [9.121, 9.553, 14.432], [7.043, 4.903, 22.247], [1.176, 4.869, 19.947], [2.95, 8.4, 18.278], [5.604, 10.175, 19.558], [0.375, 10.151, 21.758], [6.552, 3.07, 17.964], [0.376, 6.652, 21.758], [8.484, 4.904, 23.773], [0.36, 6.784, 19.609], [7.039, 8.403, 22.25], [1.793, 4.9, 22.242], [4.319, 8.569, 19.816], [6.175, 4.164, 15.233], [0.376, 10.11, 19.618], [9.022, 3.454, 18.758], [4.375, 10.151, 23.348], [3.802, 3.392, 18.673], [6.853, 1.422, 20.066], [7.876, 4.046, 14.15], [8.102, 1.585, 18.024], [1.792, 1.402, 22.241], [9.628, 6.652, 23.345], [6.819, 8.458, 20.088], [5.673, 4.901, 23.718], [5.753, 5.778, 14.389], [4.376, 6.65, 23.348], [5.627, 3.151, 21.763], [5.432, 2.96, 19.675], [1.371, 7.024, 17.926], [8.474, 1.92, 16.158], [3.23, 8.402, 23.77], [7.634, 5.058, 16.409], [0.423, 1.403, 23.713], [6.44, 4.879, 20.06], [6.601, 3.733, 11.787], [9.638, 1.129, 19.294], [0.288, 2.988, 19.572], [2.903, 10.152, 21.958], [8.152, 10.153, 21.961], [5.671, 8.402, 23.723], [2.515, 4.912, 17.426], [3.408, 1.556, 16.377], [8.207, 8.298, 18.09], [2.543, 7.818, 10.515], [6.566, 8.799, 14.358], [1.69, 8.382, 20.127], [3.774, 1.037, 12.166], [1.292, 6.554, 11.901], [4.31, 1.25, 19.853], [9.432, 2.54, 14.308], [10.444, 4.546, 14.717], [9.688, 1.817, 9.9], [3.355, 8.304, 16.221], [5.356, 2.208, 14.858], [5.268, 10.34, 15.77], [6.564, 6.69, 18.1], [4.823, 7.3, 13.035], [9.49, 7.487, 16.08], [8.559, 7.062, 13.656], [3.56, 9.784, 14.138]]}, "notes_on_the_results": {"known_limit": "Where our DFT code holds a lanthanide's 4f shell in the core, it uses pslibrary's PAW files with an added f projector. That projector was set by agreement with VASP, so a repeat in VASP isn't wholly independent. "}, "run_times": ["melt and quench of 2 cells with the learned potential PET-MAD, 64 runs (164 atoms): 2,258 to 6,462 s each on 4 vCPUs (AMD EPYC, Intel Xeon).", "r²SCAN relaxation in our DFT code, 128 runs (164 atoms): 135 to 974 s each on 16 vCPUs (AMD EPYC, Intel Xeon).", "HSE06 single point in our DFT code, 4 runs (164 atoms): 419 to 680 s each on 16 vCPUs (AMD EPYC, Intel Xeon)."]}